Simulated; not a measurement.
{"formula": "Ba2TbNbO6", "space_group": "I4/m", "property": "relaxed structure and ground state", "method": {"name": "r²SCANh", "program": "our DFT code", "in_general": "The crystal is relaxed with density functional theory in our DFT code, a plane-wave PAW code, using r²SCANh, a hybrid of r²SCAN with a tenth of exact exchange, with spin. DFT starts from a learned potential's guess (PET-MAD or PET-OMat) where that lies near the starting structure, and from the starting structure too where the guess goes far. A few collinear magnetic orders are tried wherever a moment survives, and the relaxation keeps the starting symmetry unless such an order lowers it. All this is at 0 K, for perfectly ordered crystals, without zero-point energy, spin–orbit coupling, a Hubbard U or long-range dispersion forces. Here r²SCAN relaxes each crystal first and searches its magnetic orders. r²SCANh then relaxes it again on a coarser k-mesh, and its energy is corrected to the usual mesh by the change that r²SCAN shows between the two. That leaves an error of about 2 meV per atom in an insulator, and up to 20 in a metal. Where both functionals give a crystal no moments and a gap of over 0.15 eV, and r²SCAN shows that the coarser mesh displaces its structure, that is corrected in the same way.", "caveats": ["Holding 4f in the core can leave false steps in formation energy against La and Lu, which keep it in the valence. We haven't measured them in r²SCANh. A frozen 4f shell overstates the lanthanides' contraction. In our r²SCAN tests against measured cells, insulators' volumes were typically 2% too large with Pr or Nd and 1 to 2% too small with Dy to Tm, against 0.5% too large with Y, La or Lu.", "Our PAW files hold the 4f electrons of Tb in the core, as those of a trivalent ion, so its 4f moments and levels are left out unless a method treats that shell by name."]}, "notes": ["Tb is calculated as trivalent, with its 4f electrons held in the core, so their moment and levels are left out. Its PAW file is pslibrary's, regenerated by Quantum ESPRESSO 7.5's atomic code with an added f projector that was set by agreement with VASP.", "Holding 4f in the core can leave false steps in formation energy against La and Lu, which keep it in the valence. We haven't measured them in r²SCANh. A frozen 4f shell overstates the lanthanides' contraction. In our r²SCAN tests against measured cells, insulators' volumes were typically 2% too large with Pr or Nd and 1 to 2% too small with Dy to Tm, against 0.5% too large with Y, La or Lu."], "structure": {"cell": {"a": 5.963, "c": 8.499}, "sites": [["Ba", "4d", 0, 0.5, 0.25], ["Tb", "2a", 0, 0, 0], ["Nb", "2b", 0, 0, 0.5], ["O", "4e", 0, 0, 0.2653], ["O", "8h", 0.2349, 0.2965, 0]], "relaxed_in": "r²SCANh", "starting_structure": "a measured one from the Crystallography Open Database", "before_relaxation": {"space_group": "I4/m", "cell": {"a": 5.984, "c": 8.482}, "sites": [["Ba", "4d", 0, 0.5, 0.25], ["Tb", "2a", 0, 0, 0], ["Nb", "2b", 0, 0, 0.5], ["O", "4e", 0, 0, 0.271], ["O", "8h", 0.242, 0.292, 0]]}}, "values": {"volume_Å3_per_atom": 15.11, "density_g_per_cm3": 6.84, "formation_energy_eV_per_atom": -3.403, "band_gap_eV": 4.45, "least_direct_gap_eV": 4.47, "magnetic_order_without_4f_moments": "none"}, "measured": ["Measured at an unlisted temperature: a = 5.984 Å and c = 8.482 Å (Fu and IJdo, Journal of Solid State Chemistry 179, 1022, 2006; COD 1528501). The relaxed volume is 0.5% smaller. In the measured cell, the relaxed fractional coordinates put every atom within 0.05 Å of its measured place."], "notes_on_the_results": {"notes": ["Relaxed Ba₂TbNbO₆: space group I4/m, 10 atoms in the primitive cell, 15.11 Å³ per atom, 6.84 g/cm³", "Neighbours: Ba has 12 O (4 at 2.82, 4 at 2.98 and 4 at 3.18 Å) [BaO₁₂ cuboctahedron]. Tb has 6 O (2 at 2.25 and 4 at 2.26 Å) [TbO₆ octahedron]. Nb has 6 O at 1.99 Å [NbO₆ octahedron]. O1 has 1 Nb at 1.99 Å, 1 Tb at 2.25 Å and 4 Ba at 2.98 Å. O2 has 1 Nb at 1.99 Å, 1 Tb at 2.26 Å and 4 Ba (2 at 2.82 and 2 at 3.18 Å). The shortest Ba–Tb distance is 3.66 Å and Ba–Nb 3.66 Å.", "Formation energy: −3.403 eV per atom, from bcc Ba (space group Im-3m), hcp Tb (space group P6_3/mmc, with weak ferromagnetic 5d moments in r²SCANh), bcc Nb (space group Im-3m) and O₂ molecules.", "Magnetism: no moments. Tb's 4f moment is left out, since its 4f electrons are held in the core.", "r²SCAN had relaxed the crystal to 15.20 Å³ per atom.", "Band gap (r²SCANh): 4.45 eV, indirect, from the zone-boundary point k = (0, 0, 1) to the zone-boundary point k = (0.5, 0.5, 0). The least direct gap is 4.47 eV, at the zone-boundary point k = (0.5, 0.5, 0). On this structure r²SCAN's gap is 3.63 eV, and its least direct gap is 3.65 eV. Here k is in the reciprocal axes of the conventional cell."]}, "run_times": {"this_calculation": ["Our DFT code, r²SCAN single point, 4 runs (10 atoms): from 3 s (3×3×3 k-mesh) to 12 s (4×4×4 k-mesh, spin-polarised) on 4 vCPUs (AMD EPYC), summing to 32 s.", "Our DFT code, r²SCAN relaxation (10 atoms, 4×4×4 k-mesh, 6 steps): 19 s on 4 vCPUs (AMD EPYC).", "Our DFT code, r²SCANh relaxation (10 atoms, 3×3×3 k-mesh, 4 steps): 27 s on 16 vCPUs (AMD EPYC).", "Our DFT code, r²SCAN single point with band energies, 2 runs (10 atoms, 4×4×4 k-mesh): 6 s (bands at 35 k-points) and 10 s (bands at 77 k-points) on 4 vCPUs (AMD EPYC).", "Our DFT code, r²SCANh single point with band energies (10 atoms, 4×4×4 k-mesh, bands at 2 k-points): 21 s on 16 vCPUs (AMD EPYC).", "Together these used 17 vCPU-minutes."]}}